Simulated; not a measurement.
{"formula": "CsAu2SbSe4", "space_group": "I222", "property": "Bader charges", "method": {"name": "r²SCAN+rVV10, with Bader's analysis of the density", "program": "our DFT code", "known_error": "In our tests on over 100 crystals, our DFT code's and VASP's mean charges of an element differed by 0.01 e in the median, and by about 0.3 e at most, in perchlorates, where our DFT code's match a calculation with all the electrons."}, "notes": ["A Bader charge is not an oxidation state: in a salt it's usually smaller, and in an alloy it also counts how the atoms share the space.", "Our own script averages the atoms' charges, and gives any maximum of the density on a bond between two like atoms of a non-metal or metalloid to those atoms.", "The values leave out spin–orbit coupling.", "The remaining notes are on the crystal's structure and ground state.", "Without spin–orbit coupling, a narrow gap in r²SCAN+rVV10 of a compound of Sb, Te, Hg or Tl can be too wide as well as too narrow."], "structure": {"cell": {"a": 6.604, "b": 8.554, "c": 9.182}, "sites": [["Cs", "2a", 0, 0, 0], ["Au", "4j", 0, 0.5, 0.1666], ["Sb", "2c", 0, 0, 0.5], ["Se", "8k", 0.2103, 0.1746, 0.3383]], "relaxed_in": "r²SCAN+rVV10", "starting_structure": "a calculated one from the Alexandria database"}, "values": {"mean_charges_e": {"Cs": 0.82, "Au": -0.02, "Sb": 1.17, "Se": -0.49}, "mean_basin_volumes_Å3": {"Cs": 37.9, "Au": 29.5, "Sb": 22.0, "Se": 33.8}}, "ground_state": {"method": "r²SCAN+rVV10", "program": "our DFT code", "energy_above_hull_meV_per_atom": 60, "magnetic_order": "none"}, "notes_on_the_results": {"notes": ["The basins leave out 2% of the cell, where the density is under 0.001 electrons per bohr³."]}, "run_times": {"this_property": ["Our DFT code, r²SCAN+rVV10 single point with Bader charges (8 atoms, 144 k-points): 37 s on 4 vCPUs (Intel Xeon)."]}}